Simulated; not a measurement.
{"title": "Selective deposition: binding and first reactions of MoCl₅ [molybdenum pentachloride] on bare Cu(110)", "notation": "A star marks what is bound to the surface.", "series": [{"series": "Selective deposition: MoCl₅ [molybdenum pentachloride] on each surface", "what_changes": "the surface"}, {"series": "Selective deposition: each precursor on bare Cu(110)", "what_changes": "the precursor"}], "method": {"slab": "The slab was cut from the bulk crystal, with 6 atomic layers. The lowest 2 are held at the bulk's places. For this record DFT relaxed all but the 24 held atoms of the slab's 72 (Cu₇₂), in a periodic cell of 10.07 by 10.68 Å at 90° (1.08 nm²) that is 25 Å high.", "dft": "Plane-wave PAW DFT, with a cutoff of 510 eV (around which the plane waves fade out), a 4×4 mesh of k-points shifted from Γ by 0.5 and 0.5 of a step, Gaussian smearing of 0.2 eV and a dipole correction. Each gas is one molecule in a box, at the same cutoff. Structures were converged on r²SCAN+rVV10's own forces, to 0.03 eV/Å unless a doubt says otherwise, by our optimiser, in which a learned potential only chooses the next point. Each energy is then a single point with a search for lower electronic states, magnetic ones included. The values in optB88-vdW, rev-vdW-DF2 and RPBE are such single points on r²SCAN+rVV10's structures, and not those methods' own minima or saddles. RPBE has no dispersion term, so can put a state that dispersion binds, as it does a large adsorbed molecule, far too high.", "search_for_poses": "Poses of the whole molecule were proposed by the learned potential PET-MAD-S 1.6.0 and another learned potential, from 208 starts and by brief heating. DFT relaxed 6 of the lowest. The bound state is the lowest that stayed whole, of those and of the reactions' own starts, and a lower one may exist.", "search_for_reactions": "The sorts of reaction were chosen by rule, from the molecule's groups and the face's sites. Each was searched with the potential PET-MAD (PET-MAD-S 1.6, learned from r²SCAN without spin), with D3(BJ) added, from many docked starts at a few sites of each kind and from the lowest poses, by climbing from half-made bonds and by driving them. DFT followed the likeliest paths of the likeliest sorts, going by their tops and by how firmly their products are held. A product is its own path's, and a lower one may lie at another site. A saddle has a negative curvature in DFT, and was followed down on both sides. No barrier was searched for between the gas, the bound state and a path's own start. A lower path, or another reaction altogether, may exist.", "warnings": "The optimiser's points go through the program's interface for dynamics, which can warn of a trajectory's energy whenever the search jumps to an unrelated structure. A real change of electronic state at a given structure shows against its single point, and is then listed as a doubt.", "states": "All of these are r²SCAN+rVV10's, unless a key names another method. An atom's number is its place in the cell, and a bonded neighbour is any atom within about 1.3 times the sum of the covalent radii, which at a saddle can be a mere contact. Energies count from the surface before the step, with any arriving gas far away. An imaginary wavenumber is from DFT's curvature along a direction that the optimiser's model gave, so its size is a lower limit. Atoms' moments are Hirshfeld's. Where a molecule has no bound empty level, its LUMO is a state of its box. A d band's centre is taken from 10 eV below the Fermi level to 5 eV above. The dipole is the whole cell's, and is positive where its positive end is on top. Lists of vibrations hold the other atoms still, and so can give a smaller imaginary one. Positions are those of the molecule and the atoms that hold it, with the vacuum along +z."}, "known_errors": ["This method's transition states missed our check against measurements: r²SCAN+rVV10 put 18 of 19, mostly of small molecules on silicon and metals, lower against the gas than experiments do, and was off by 0.38 eV on average (76% of their mean size, or 3.7 decades in a rate at 250 °C), and rev-vdW-DF2 by 0.30 eV (59%). A second check judged r²SCAN+rVV10's mean errors by pass marks that we fixed beforehand. Its measurements are mostly of small molecules, and its desorptions mostly of weakly bound ones, near 200 K. The 55 free-energy barriers to desorption from metals were 22% off, mostly too high, which passes, but is no better than guessing one value for all (rev-vdW-DF2 was 30% off, mostly too low, and misses). Without Au and Ag r²SCAN+rVV10's error is 32%, which would miss. The 31 on bare oxides and graphite were 18% off, which passes (rev-vdW-DF2 was 29% off, and misses). The 20 prefactors of desorption were 1.5 decades off, mostly too high, which only just passes, but is no better than guessing one value for all. The 16 free-energy barriers to a first reaction on metals were 26% off, mostly too low, which misses (rev-vdW-DF2 was 26% off, mostly too low, and misses). The 14 free-energy barriers to a layer's decomposition on metals were 51% off, mostly too high, which misses, and is no better than guessing one value for all (rev-vdW-DF2 was 50% off, and misses). The worst was four times too high, in a perfect layer that left its fragments no free site, and 3 more layers gave no value. The 10 chances that a precursor reacts at a collision were 4.2 decades off, too high in 8, which misses, and is no better than guessing one value for all (rev-vdW-DF2 was 4.0 decades off, too high in 8, and misses). About half of those references are our estimates from the dose that saturates a face, whereas the calculation is for its best site. The 12 chances that H₂ or CH₄ reacts at a collision with a metal were 1.6 decades off, too high in 12, which passes (rev-vdW-DF2 was 1.0 decades off, too high in 10, and passes). The 43 full layers' densities were 27% off, which misses. On metals the outcome was right for 42 of 43 molecules that react on heating, and 18 of 27 that leave whole, which misses. Another 5 of its slowest cases hadn't ended. No rate was checked for a precursor of Mo, Ru or Hf, on a native oxide, or for any precursor on a layer.", "In r²SCAN+rVV10, 39 bound states moved by 0.02 eV on average (1% of the binding), and by 0.2 eV at most. The tops of 34 fastest reactions moved by 0.11 eV (11% of the barrier): four were lower by 0.1 to 0.5 eV, and three were higher, the worst by 0.8 and 1.2 eV. Once a slower reaction's top fell by 0.5 eV, which made it the fastest. Both searches share their potentials and their rules for sites, so they can miss the same path.", "Outside the rates, energies are electronic ones, extrapolated to no smearing, with no zero-point, thermal or entropy terms and no spin–orbit coupling. They hold for this slab and coverage, and the slab's size wasn't varied for this case.", "The face is one ideal slab, without steps, defects or impurities other than any that its description names, and it carries one such molecule in each cell.", "These are calculated steps on ideal slabs, and no forecast of whether or where a film grows, even where the methods agree. A rule that we built on such steps called 22 of 50 published cases of selective deposition rightly (44%), where always saying “no selectivity” gets 25."], "binding": {"value": {"quantity": "adsorption energy, which is negative where it binds. With its sign turned it's the barrier to desorption, if none lies in the way of adsorption", "eV": {"r²SCAN+rVV10": -5.22, "optB88-vdW": -3.86, "rev-vdW-DF2": -3.84, "RPBE": -2.18}, "agreement": "The slab's 3 methods with dispersion agree on the sign, and span 1.38 eV, or 26% of r²SCAN+rVV10's value. RPBE, without dispersion, has the same sign as r²SCAN+rVV10."}, "relaxed_poses_above_the_lowest_in_r²SCAN+rVV10_eV": "0.00, 0.00, 0.00, 0.00, 0.53, 0.73. These are the relaxations' own energies, before any search for a lower magnetic state.", "held_by": "6 bonds between its Cl and the face's Cu and 2 bonds between its Mo and the face's Cu", "shortest_distances_Å": {"its Cl to the face's Cu": 2.21, "its Mo to the face's Cu": 2.85}, "its_most_stretched_bond": "Mo–Cl, by 14%", "states": {"the surface alone": {"bonded_neighbours_Å": {"Cu61": "Cu41 2.45, Cu49 2.46, Cu50 2.46, Cu52 2.46, Cu53 2.46, Cu70 2.52, Cu64 2.52", "Cu63": "Cu40 2.45, Cu52 2.46, Cu51 2.46, Cu49 2.46, Cu54 2.46, Cu72 2.52, Cu66 2.52"}, "bader_charges_e": {"Cu61": -0.01, "Cu63": 0.0}, "work_function_eV": 4.54, "d_band_centres_from_the_fermi_level_eV": {"Cu61": -2.46, "Cu63": -2.46}, "dipole_e_Å": -0.02}, "the free molecule": {"bonded_neighbours_Å": {"Mo73": "Cl78 2.22, Cl77 2.24, Cl74 2.24, Cl76 2.31, Cl75 2.31", "Cl75": "Mo73 2.31", "Cl78": "Mo73 2.22"}, "bader_charges_e": {"Mo73": 2.08, "Cl75": -0.46, "Cl78": -0.38}, "moments_muB": {"molecule": 1.0, "Mo73": 0.79}, "homo_lumo_gap_eV": {"r²SCAN+rVV10": 0.49}}, "the bound molecule": {"bonded_neighbours_Å": {"Cu61": "Cl78 2.21, Cu41 2.46, Cu52 2.48, Cu50 2.49, Cu49 2.51, Cu53 2.52, Cu70 2.52, Cu64 2.53", "Cu63": "Cl75 2.21, Cu40 2.46, Cu52 2.48, Cu51 2.49, Cu49 2.51, Cu54 2.52, Cu72 2.52, Cu66 2.53", "Mo73": "Cl74 2.31, Cl75 2.45, Cl78 2.45, Cl77 2.55, Cl76 2.55, Cu64 2.85, Cu66 2.85", "Cl75": "Cu63 2.21, Mo73 2.45", "Cl78": "Cu61 2.21, Mo73 2.45"}, "bader_charges_e": {"Cu61": 0.19, "Cu63": 0.19, "Mo73": 1.52, "Cl75": -0.55, "Cl78": -0.55, "sum over the atoms from the gas": -1.19}, "moments_muB": {"cell": 2.82, "Cu61": 0.02, "Cu63": 0.02, "Mo73": 2.24, "Cl75": 0.07, "Cl78": 0.07}, "work_function_eV": 5.69, "dipole_e_Å": -0.79}}, "vibrations": {"method": "r²SCAN+rVV10, harmonic, with imaginary wavenumbers written as negative", "moving_atoms": "Cl5Mo", "zero_point_energy_less_the_reactants_eV": 0.01, "wavenumbers_per_cm": [363, 276, 273, 248, 241, 238, 231, 210, 200, 133, 133, 126, 101, 91, 88, 55, 45, 44]}, "positions_Å": "Cu61 -2.52 10.68 12.26; Cu63 -2.52 7.12 12.26; Cu64 0.01 10.72 12.20; Cu66 0.01 7.08 12.20; Cu67 2.52 10.69 12.29; Cu69 2.52 7.12 12.28; Mo73 -0.76 8.90 14.25; Cl74 -0.49 8.90 16.54; Cl75 -2.49 7.19 14.47; Cl76 1.11 10.64 14.19; Cl77 1.11 7.17 14.19; Cl78 -2.49 10.62 14.47"}, "reactions": [{"sort": "scission of its Mo–Cl bond", "equation": "MoCl₅ → MoCl₄* + Cl*", "reacting_bonds": {"where_the_path's_search_began": "with the molecule's Mo brought to a Cu atom bonded to seven Cu, and its Cl to a Cu atom bonded to seven Cu", "bonds_to_break": ["Mo73–Cl75"], "pairs_that_the_search_drew_together": ["Mo73–Cu63", "Cl75–Cu66"]}, "outcome": "One saddle was found on the path. The product has a lower form, which a learned potential found and DFT relaxed, and the way to it wasn't calculated. The reaction energy is that form's.", "doubts": ["Some of these results are doubtful; see the notes after them."], "values": [{"quantity": "barrier, from the bound molecule to the highest saddle", "eV": {"r²SCAN+rVV10": 0.29, "optB88-vdW": 0.23, "rev-vdW-DF2": 0.21, "RPBE": 0.29}, "agreement": "The slab's 3 methods with dispersion span 0.08 eV, or 28% of r²SCAN+rVV10's value."}, {"quantity": "energy of the highest saddle, from the reactants apart", "eV": {"r²SCAN+rVV10": -4.92, "optB88-vdW": -3.63, "rev-vdW-DF2": -3.62, "RPBE": -1.89}, "agreement": "The slab's 3 methods with dispersion agree on the sign, and span 1.30 eV, or 26% of r²SCAN+rVV10's value. RPBE, without dispersion, has the same sign as r²SCAN+rVV10."}, {"quantity": "reaction energy with all the products on the surface, from the reactants apart", "eV": {"r²SCAN+rVV10": -5.97, "optB88-vdW": -4.43, "rev-vdW-DF2": -4.45, "RPBE": -2.65}, "agreement": "The slab's 3 methods with dispersion agree on the sign, and span 1.54 eV, or 26% of r²SCAN+rVV10's value. RPBE, without dispersion, has the same sign as r²SCAN+rVV10."}], "notes": ["In the potential, 2 of the 15 paths that were found reached the product with no saddle."], "states": [{"state": "the path's start", "is": "a minimum", "energy_eV": -5.22, "lengths_Å": {"Mo73–Cl75": 2.45, "Mo73–Cu63": 2.85, "Cl75–Cu66": 2.21}, "bonded_neighbours_Å": {"Cu63": "Cl78 2.28, Cu40 2.43, Cu54 2.47, Cu51 2.47, Cu52 2.47, Cu49 2.51, Cu72 2.51, Cu66 2.53, Mo73 2.85", "Cu66": "Cl75 2.21, Cu43 2.46, Cu52 2.48, Cu57 2.49, Cu55 2.51, Cu54 2.52, Cu69 2.52, Cu63 2.53", "Mo73": "Cl74 2.31, Cl75 2.45, Cl77 2.45, Cl78 2.55, Cl76 2.55, Cu61 2.85, Cu63 2.85", "Cl75": "Cu66 2.21, Mo73 2.45"}, "bader_charges_e": {"Cu63": 0.12, "Cu66": 0.19, "Mo73": 1.52, "Cl75": -0.55, "sum over the atoms from the gas": -1.19}, "moments_muB": {"cell": 2.82, "Cu63": 0.04, "Cu66": 0.02, "Mo73": 2.24, "Cl75": 0.07}, "work_function_eV": 5.69, "dipole_e_Å": -0.79, "other_bonds_since_the_reactants": "Cu61–Mo73, Cu61–Cl76, Cu63–Cl78, Cu64–Cl77, Cu70–Cl76 and Cu72–Cl78 formed"}, {"state": "the saddle", "is": "a saddle", "energy_eV": -4.92, "lengths_Å": {"Mo73–Cl75": 4.07, "Mo73–Cu63": 2.65, "Cl75–Cu66": 2.3}, "imaginary_wavenumber_per_cm": 21, "bonded_neighbours_Å": {"Cu63": "Cl78 2.35, Cu54 2.43, Cu52 2.45, Cu51 2.46, Cu40 2.47, Cu66 2.49, Cu72 2.51, Cu49 2.56, Mo73 2.65", "Cu66": "Cl75 2.30, Cu52 2.47, Cu63 2.49, Cu54 2.55, Cu43 2.58, Cu55 2.58, Cu57 2.58, Cu69 2.59, Mo73 3.02", "Mo73": "Cl74 2.28, Cl77 2.44, Cl76 2.44, Cl78 2.54, Cu63 2.65, Cu61 2.82, Cu52 2.95, Cu66 3.02", "Cl75": "Cu69 2.20, Cu66 2.30"}, "bader_charges_e": {"Cu63": 0.09, "Cu66": 0.2, "Mo73": 1.36, "Cl75": -0.55, "sum over the atoms from the gas": -1.34}, "moments_muB": {"cell": 2.51, "Cu63": 0.06, "Cu66": 0.02, "Mo73": 2.1, "Cl75": 0.01}, "work_function_eV": 5.35, "dipole_e_Å": -0.58, "other_bonds_since_the_reactants": "Cu52–Mo73, Cu61–Mo73, Cu61–Cl76, Cu63–Cl78, Cu64–Cl77, Cu69–Cl75, Cu70–Cl76 and Cu72–Cl78 formed"}, {"state": "the path's end", "is": "a minimum", "energy_eV": -5.73, "lengths_Å": {"Mo73–Cl75": 5.94, "Mo73–Cu63": 2.71, "Cl75–Cu66": 3.84}, "bonded_neighbours_Å": {"Cu63": "Cl78 2.29, Cu40 2.41, Cu51 2.42, Cu54 2.43, Cu72 2.47, Cu52 2.48, Cu66 2.53, Cu49 2.53, Mo73 2.71", "Cu66": "Cl74 2.24, Cu43 2.47, Cu52 2.49, Cu57 2.49, Cu55 2.50, Cu54 2.51, Cu63 2.53, Cu69 2.56, Mo73 2.98", "Mo73": "Cl74 2.43, Cl77 2.43, Cl76 2.51, Cl78 2.51, Cu63 2.71, Cu61 2.71, Cu52 2.81, Cu64 2.98, Cu66 2.98", "Cl75": "Cu68 2.30, Cu69 2.36"}, "bader_charges_e": {"Cu63": 0.12, "Cu66": 0.18, "Mo73": 1.24, "Cl75": -0.56, "sum over the atoms from the gas": -1.6}, "moments_muB": {"cell": 2.89, "Cu63": 0.05, "Cu66": 0.02, "Mo73": 2.42, "Cl75": 0.0}, "work_function_eV": 5.01, "dipole_e_Å": -0.39, "other_bonds_since_the_reactants": "Cu52–Mo73, Cu61–Mo73, Cu61–Cl76, Cu63–Cl78, Cu64–Mo73, Cu64–Cl77, Cu66–Mo73, Cu66–Cl74 and 4 more formed"}, {"state": "the settled product", "bonded_neighbours_Å": {"Cu63": "Cl78 2.29, Cu40 2.41, Cu51 2.42, Cu54 2.43, Cu52 2.48, Cu72 2.49, Cu49 2.53, Cu66 2.55, Mo73 2.71", "Cu66": "Cl74 2.24, Cu43 2.48, Cu57 2.48, Cu52 2.49, Cu54 2.52, Cu55 2.52, Cu69 2.52, Cu63 2.55, Mo73 2.98", "Mo73": "Cl77 2.43, Cl74 2.43, Cl78 2.51, Cl76 2.51, Cu63 2.71, Cu61 2.71, Cu52 2.80, Cu64 2.98, Cu66 2.98", "Cl75": "Cu71 2.23, Cu68 2.24"}, "bader_charges_e": {"Cu63": 0.12, "Cu66": 0.18, "Mo73": 1.24, "Cl75": -0.56}, "moments_muB": {"cell": 2.86, "Cu63": 0.05, "Cu66": 0.02, "Mo73": 2.41, "Cl75": 0.0}, "work_function_eV": 5.11, "dipole_e_Å": -0.46}], "vibrations_at_its_top": {"method": "r²SCAN+rVV10, harmonic, with imaginary wavenumbers written as negative", "moving_atoms": "Cl5Mo", "zero_point_energy_less_the_reactants_eV": 0.0, "wavenumbers_per_cm": [375, 276, 268, 259, 237, 227, 224, 187, 157, 137, 130, 114, 99, 71, 63, 48, 42, -22]}, "positions_Å": {"the saddle": "Cu61 7.53 10.77 12.17; Cu63 7.56 7.03 12.24; Cu64 10.07 10.69 12.28; Cu66 10.04 7.11 12.40; Cu69 12.62 7.13 12.23; Cu70 5.03 10.69 12.26; Cu72 5.05 7.11 12.23; Mo73 8.21 8.81 14.09; Cl74 8.97 7.61 15.87; Cl75 11.54 6.46 14.02; Cl76 6.53 10.58 14.21; Cl77 10.03 10.38 14.49; Cl78 6.24 7.22 14.18", "the settled product": "Cu61 7.53 10.79 12.16; Cu63 7.53 7.01 12.16; Cu64 10.08 10.71 12.28; Cu66 10.08 7.09 12.28; Cu68 12.57 3.56 12.28; Cu70 5.04 10.68 12.27; Cu71 5.06 3.56 12.27; Cu72 5.04 7.12 12.27; Mo73 8.37 8.90 13.92; Cl74 10.03 7.22 14.52; Cl75 3.79 3.56 14.11; Cl76 6.53 10.59 14.21; Cl77 10.02 10.58 14.52; Cl78 6.53 7.22 14.21"}, "notes_on_the_results": {"doubts": ["At the saddle none of the step's own bonds is clearly forming or breaking: each is either well beyond a bond's length or little changed by the unstable mode, in which Cl75 moves most. So it's either a very loose saddle or that of another motion on the way, such as a group's turning. Values that rest on it are this path's, and a better path may lie lower."]}}], "rates": {"about": "Rates are by transition-state theory, from each named method's energies on r²SCAN+rVV10's structures, with a value for each temperature. The spread is the range of the methods' logarithms. rev-vdW-DF2 and optB88-vdW are close kin, so their agreement shows little. Gases are ideal, with their translation, rigid rotation, symmetry number and spin. Calculated vibrations are r²SCAN+rVV10's harmonic ones, of the whole molecule and of the surface's light atoms that it engages. A small imaginary one counts as real, and any under 50 cm⁻¹ is raised to that. Every site is taken to cover 0.2 nm², to match the calculated one, to ignore its neighbours and to trap each molecule that strikes it while it's empty. Desorption follows from that by detailed balance. “At once” marks a constant over kT/h, about 10¹³ s⁻¹, where this theory fails and no spread is given. A reaction's rate is how fast an unreacted site is converted for good, if that were its only reaction. A product can fall back until its by-product leaves, or until a further step uses it up, which is assumed to take a second. Only the time that a site spends unreacted is counted, so a rate can exceed that step's. The rate includes the wait for a molecule, so it can't exceed the collisions, and methods that all reach that limit may still differ on the barrier. Tunnelling, other conformers and a weakly bound molecule's free gliding are left out, so the spread isn't the whole error. These are single steps on an ideal face, and not rates of growth.", "celsius": [150, 250, 350, 450], "gas_pressure_Pa": 10, "log10_collisions_with_a_site_per_second": [4.2, 4.1, 4.1, 4.1], "the_whole_molecule": {"vibrations": "calculated", "entropy_of_adsorption_J_per_mol_K_at_250_C_and_1_bar": -194, "desorption": {"log10_prefactor_per_second_at_250_C": 18.1, "arrhenius_activation_energy_eV_at_250_C": {"r²SCAN+rVV10": 5.11, "rev-vdW-DF2": 3.73, "optB88-vdW": 3.76}, "log10_rate_constant_per_second": {"r²SCAN+rVV10": [-42.8, -31.2, -23.3, -17.6], "rev-vdW-DF2": [-26.4, -17.9, -12.1, -8.0], "optB88-vdW": [-26.7, -18.1, -12.3, -8.2], "spread": [16.4, 13.3, 11.2, 9.6]}}, "log10_share_of_sites_taken_if_it_did_not_react": {"r²SCAN+rVV10": [0.0, 0.0, 0.0, 0.0], "rev-vdW-DF2": [0.0, 0.0, 0.0, 0.0], "optB88-vdW": [0.0, 0.0, 0.0, 0.0], "spread": [0.0, 0.0, 0.0, 0.0]}}, "reactions": [{"equation": "MoCl₅ → MoCl₄* + Cl*", "vibrations": "calculated", "over_its_transition_state_from_the_bound_molecule": {"log10_prefactor_per_second_at_250_C": 12.7, "arrhenius_activation_energy_eV_at_250_C": {"r²SCAN+rVV10": 0.29, "rev-vdW-DF2": 0.21, "optB88-vdW": 0.23}, "log10_rate_constant_per_second": {"r²SCAN+rVV10": [9.2, 9.9, 10.3, 10.6], "rev-vdW-DF2": [10.2, 10.7, 11.0, 11.2], "optB88-vdW": [10.0, 10.5, 10.8, 11.1], "spread": [1.0, 0.8, 0.7, 0.6]}}, "log10_reverse_rate_constant_per_second": {"r²SCAN+rVV10": [0.0, 2.4, 4.0, 5.2], "rev-vdW-DF2": [2.7, 4.5, 5.8, 6.7], "optB88-vdW": [3.0, 4.8, 6.0, 6.9], "spread": [3.0, 2.4, 2.0, 1.7]}, "log10_chance_that_a_colliding_molecule_reacts_before_it_leaves": {"r²SCAN+rVV10": [0.0, 0.0, 0.0, 0.0], "rev-vdW-DF2": [0.0, 0.0, 0.0, 0.0], "optB88-vdW": [0.0, 0.0, 0.0, 0.0], "spread": [0.0, 0.0, 0.0, 0.0]}, "log10_rate_per_site_per_second": {"r²SCAN+rVV10": [4.2, 4.1, 4.1, 4.1], "rev-vdW-DF2": [4.2, 4.1, 4.1, 3.9], "optB88-vdW": [4.2, 4.1, 4.0, 3.8], "spread": [0.0, 0.0, 0.1, 0.3]}}]}, "run_times": ["placing of the adsorbate's starts, by geometry alone: 2 s on 4 vCPUs (Intel Xeon).", "relaxations with a learned potential, and not DFT, 2 runs (78 atoms): 1 to 18 s each on one shared H100.", "anneals by molecular dynamics, and relaxations with a learned potential, and not DFT, 2 runs (78 atoms): 49 to 58 s each on one shared H100.", "search for poses with the learned potential PET-MAD-S 1.6.0 and D3 (78 atoms): 1,042 s on 16 vCPUs (AMD EPYC).", "r²SCAN+rVV10 relaxation, with the learned potential PET-MAD choosing the steps (72 atoms): 92 s on 16 vCPUs (AMD EPYC).", "r²SCAN+rVV10 single point, with a search for lower electronic states (72 atoms): 529 s on 16 vCPUs (AMD EPYC).", "r²SCAN+rVV10 relaxation of a molecule in the DFT code, with the learned potential PET-MAD choosing the steps (6 atoms): 102 s on 8 vCPUs (AMD EPYC).", "r²SCAN+rVV10 single point of a molecule in the DFT code, with a search for lower electronic states (6 atoms): 49 s on 8 vCPUs (AMD EPYC).", "r²SCAN+rVV10 relaxation, with the learned potential PET-MAD choosing the steps, 7 runs (78 atoms): 413 to 6,074 s each on 32 vCPUs (AMD EPYC, Intel Xeon).", "r²SCAN+rVV10 single point, with a search for lower electronic states, 5 runs (78 atoms): 354 to 1,376 s each on 32 vCPUs (AMD EPYC, Intel Xeon).", "search for the step's paths with the learned potential PET-MAD and D3(BJ) (78 atoms): 2,479 s on 16 vCPUs (AMD EPYC).", "r²SCAN+rVV10 search for saddles and their ends in the DFT code, with the learned potential PET-MAD choosing the steps (78 atoms): 28,982 s on 32 vCPUs (AMD EPYC).", "rev-vdW-DF2 single point, with a search for lower electronic states, 2 runs (78 atoms): 244 to 830 s each on 32 vCPUs (Intel Xeon).", "optB88-vdW single point, with a search for lower electronic states, 2 runs (78 atoms): 255 to 650 s each on 32 vCPUs (AMD EPYC, Intel Xeon).", "RPBE single point, with a search for lower electronic states, 2 runs (78 atoms): 815 to 864 s each on 32 vCPUs (Intel Xeon).", "rev-vdW-DF2 single point of a molecule in the DFT code, with a search for lower electronic states (6 atoms): 35 s on 8 vCPUs (AMD EPYC).", "optB88-vdW single point of a molecule in the DFT code, with a search for lower electronic states (6 atoms): 52 s on 8 vCPUs (AMD EPYC).", "RPBE single point of a molecule in the DFT code, with a search for lower electronic states (6 atoms): 34 s on 8 vCPUs (Intel Xeon).", "rev-vdW-DF2 single point, with a search for lower electronic states (72 atoms): 279 s on 16 vCPUs (AMD EPYC).", "optB88-vdW single point, with a search for lower electronic states (72 atoms): 293 s on 16 vCPUs (AMD EPYC).", "RPBE single point, with a search for lower electronic states (72 atoms): 268 s on 16 vCPUs (AMD EPYC).", "rev-vdW-DF2 single points on 3 structures in the DFT code, with a search for lower electronic states (78 atoms): 2,036 s on 32 vCPUs (Intel Xeon).", "optB88-vdW single points on 3 structures in the DFT code, with a search for lower electronic states (78 atoms): 2,462 s on 32 vCPUs (Intel Xeon).", "RPBE single points on 3 structures in the DFT code, with a search for lower electronic states (78 atoms): 1,072 s on 32 vCPUs (Intel Xeon).", "r²SCAN+rVV10 force constants by finite differences in the DFT code, 3 runs (78 atoms): 3,651 to 7,414 s each on 32 vCPUs (Intel Xeon).", "r²SCAN+rVV10 force constants by finite differences in the DFT code (6 atoms): 429 s on 8 vCPUs (AMD EPYC)."]}